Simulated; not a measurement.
{"formula": "ScAl3", "space_group": "Pm-3m", "property": "the elastic constants, and the bulk, shear and Young's moduli", "method": {"name": "small strains, starting from the crystal as relaxed in optB88-vdW", "program": "VASP 6.6.1", "run_in": "optB88-vdW", "as_run": ["VASP strained the relaxed crystal, in optB88-vdW."], "in_general": "The cell is strained slightly along each independent direction, its atoms are relaxed, and the elastic constants are read from the stresses, in the ground state's own method and magnetic order. The moduli are Hill's means for a dense polycrystal at 0 K. They say how a perfect crystal gives at first, and nothing of when it yields or breaks. Our DFT code, VASP or ABINIT gives the forces and stresses, and our own scripts fit the constants to them. Outside our DFT code they also relax the atoms, and they correct VASP's stress for its cutoff."}, "notes": ["VASP strained the relaxed crystal, in optB88-vdW."], "structure": {"cell": {"a": 4.102}, "sites": [["Sc", "1a", 0, 0, 0], ["Al", "3c", 0, 0.5, 0.5]], "relaxed_in": "optB88-vdW", "starting_structure": "a calculated one from the Materials Project"}, "values": {"bulk_modulus_in_GPa": 85, "shear_modulus_in_GPa": 66, "Young's_modulus_in_GPa": 158}, "notes_on_the_results": {"notes": ["Elastic constants in GPa (atoms relaxed under strains of about 2%): C₁₁ = 177, C₁₂ = 38.1, C₄₄ = 64.0.", "A polycrystal, by Hill's mean: bulk modulus 84.5 GPa, shear modulus 66.2 GPa, Young's modulus 158 GPa, Poisson's ratio 0.19."]}, "run_times": {"this_calculation": ["The learned potential PET-OMat, finite-difference Hessian to precondition DFT's relaxation, 2 runs (4 atoms): 1 s each on 4 vCPUs (AMD EPYC).", "VASP, optB88-vdW relaxation in a fixed cell for the elastic constants, 2 runs (4 atoms, 18×18×18 k-mesh, 1 step): 97 s to 1.8 min each on 16 vCPUs.", "Together these used 55 vCPU-minutes."]}}